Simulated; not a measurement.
{"formula": "Cu2ZnAlSe4", "space_group": "I-42m", "property": "electric field gradients and quadrupole couplings", "method": {"name": "r²SCAN", "program": "dft", "known_error": "In our tests on 74 crystals, 83 quadrupole couplings of various elements lay typically 10% from the measured ones, and within 25% four times in five, though small ones can be far off."}, "notes": ["The gradients are for atoms at rest. Vzz is the tensor's principal value of largest size. A coupling is the size of eQVzz/h, for the isotope's tabulated quadrupole moment Q (Stone, IAEA, INDC(NDS)-0833, 2021)."], "caution": "Some of these results are doubtful; see the notes after them.", "structure": {"cell": {"a": 5.522, "c": 11.322}, "sites": [["Cu", "4d", 0, 0.5, 0.25], ["Zn", "2a", 0, 0, 0], ["Al", "2b", 0, 0, 0.5], ["Se", "8i", 0.2465, 0.2465, 0.3727]], "relaxed_in": "r²SCAN", "starting_structure": "a calculated one from the Alexandria database"}, "values": {"sites": {"Cu": {"Vzz_1e21_V_per_m2": 0.77, "asymmetry": 0.0, "Vzz_axis": "along c", "isotope": "63Cu", "quadrupole_coupling_size_MHz": 4.12, "highest_NQR_line_MHz": 2.06}, "Zn": {"Vzz_1e21_V_per_m2": 0.49, "asymmetry": 0.0, "isotope": "67Zn", "quadrupole_coupling_size_MHz": 1.46, "highest_NQR_line_MHz": 0.437}, "Al": {"Vzz_1e21_V_per_m2": -0.13, "asymmetry": 0.0, "isotope": "27Al", "quadrupole_coupling_size_MHz": 0.478, "highest_NQR_line_MHz": 0.143}, "Se": {"Vzz_1e21_V_per_m2": 5.6, "asymmetry": 0.17}}}, "ground_state": {"method": "r²SCAN", "program": "dft", "energy_above_hull_meV_per_atom": 13, "magnetic_order": "none"}, "notes_on_the_results": {"notes": ["At Cu, a coarser mesh of k-points changes the gradient by 7%.", "By Löwdin's projections, Cu's d orbitals hold 9.72 electrons, and dxy + dx²−y² − (dxz + dyz)/2 − dz² is +0.04, with z along the axis of Vzz. These counts move charge from anions to cations, so they compare only between sites with like neighbours, and to about 0.03 electron. A positive imbalance makes Vzz more positive, but uneven p orbitals, which aren't counted, often outweigh it.", "At Zn, Al and Se, a coarser mesh of k-points may change the gradient by up to a quarter, or by 0.04 × 10²¹ V/m² where it is small."]}, "run_times": {"this_property": ["r²SCAN single point with electric field gradients (8 atoms, 2,304 k-points): 19 s on 16 vCPUs (AMD EPYC).", "r²SCAN single point with electric field gradients (8 atoms, 1,024 k-points): 44 s on 4 vCPUs (AMD EPYC).", "r²SCAN single point (8 atoms, 600 k-points): 32 s on 4 vCPUs (AMD EPYC).", "Together these used 10 vCPU-minutes."]}}